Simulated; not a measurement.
{"formula": "Sc8Ta", "space_group": "I4/mmm", "property": "Bader charges", "method": {"name": "r²SCAN, with Bader's analysis of the density", "program": "our DFT code", "known_error": "In our tests on over 100 crystals, our DFT code's and VASP's mean charges of an element differed by 0.01 e in the median, and by about 0.3 e at most, in perchlorates, where our DFT code's match a calculation with all the electrons."}, "notes": ["Sites are numbered by element in the order of the structure's list, and are given only where an element's atoms differ by 0.05 e or more.", "A Bader charge is not an oxidation state: in a salt it's usually smaller, and in an alloy it also counts how the atoms share the space.", "Our own script averages the atoms' charges, and gives any maximum of the density on a bond between two like atoms of a non-metal or metalloid to those atoms.", "Electrons between the atoms, as in an electride, count as an atom's unless the density has a maximum there.", "The values leave out spin–orbit coupling."], "caution": "The crystal's structure or ground state is in some doubt; see the notes after the results.", "structure": {"cell": {"a": 9.679, "c": 4.588}, "sites": [["Sc", "8h", 0.3429, 0.3429, 0], ["Sc", "8i", 0.3232, 0, 0], ["Ta", "2a", 0, 0, 0]], "relaxed_in": "r²SCAN", "starting_structure": "a calculated one from the Alexandria database"}, "values": {"mean_charges_e": {"Sc": 0.51, "Ta": -4.08}, "charges_of_unlike_sites_e": {"Sc1": 0.48, "Sc2": 0.54}, "mean_basin_volumes_Å3": {"Sc": 20.4, "Ta": 51.7}}, "ground_state": {"method": "r²SCAN", "program": "our DFT code", "energy_above_hull_meV_per_atom": 121, "magnetic_order": "antiferromagnetic"}, "notes_on_the_results": {"notes": ["The remaining notes are on the crystal's structure and ground state.", "DFT often gives a metal weak moments that the real one lacks, so this one's may not be real."]}, "run_times": {"this_property": ["Our DFT code, r²SCAN single point with Bader charges (18 atoms, 324 k-points, spin-polarised): 89 s on 16 vCPUs (Intel Xeon)."]}}